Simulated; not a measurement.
{"reaction": "CoCp(CO)2 + H2 → CoH(CO)2 + CpH", "what": "Exchange of Cp in dicarbonyl(cyclopentadienyl)cobalt with H2, in the gas", "ligands": {"Cp": "cyclopentadienyl", "CO": "carbonyl"}, "about": "Each species is calculated as one uncharged molecule in vacuum, in its lowest form found, whatever its form in a real solid, liquid or vapour. Molecules are chosen to fill series, and some have never been made.", "series": ["Exchange of Cp in MCp(CO)2 with H2, in the gas", "Exchange of X in Co(CO)2X with H2, in the gas", "Exchange of Cp in CoCp(CO)2 with a co-reactant, in the gas"], "method": {"program": "The DFT code, in Gaussian basis sets, with all electrons and scalar relativity (X2C).", "structures": "Shapes, conformers and spins were searched with the learned potential OrbMol-v2. The lowest few of each spin were then relaxed in PBE0-D3(BJ), which also gave the harmonic vibrations. That used x2c-TZVPPall on C and H, and the energies' basis on other atoms.", "energies": "Single points on those structures, each with a search for lower electronic states, in x2c-TZVPPall (quadruple zeta from K on) with added diffuse functions, and with no counterpoise correction. Open shells are unrestricted, and so is a singlet where that lowers it. Each species has the spin that is lowest in ωB97M-V, which is the main method. ωB97M(2) is a double hybrid. Its second-order term can fail badly for a partly filled d shell, above all in the first row.", "CCSD(T)": "On restricted Hartree–Fock orbitals, in x2c-TZVPPall, plus MP2's change on going to x2c-QZVPPall with added diffuse functions. Hf to Hg instead have cc-pwCVTZ-PP and cc-pwCVQZ-PP, with core potentials. The valence is correlated, with any shells just under it, and the rest is frozen. It isn't extrapolated to a complete basis.", "thermal_terms": "An ideal gas at 1 bar, of rigid rotors with PBE0-D3(BJ)'s unscaled harmonic vibrations. The entropy of modes under about 100 cm⁻¹ is damped by Grimme's formula. Only one conformer counts, so entropies and free energies of floppy molecules are rough. All the methods share these terms, and the spin–orbit shift.", "charges_and_bond_orders": "Intrinsic charges and spin populations come from the DFT code's own form of intrinsic atomic orbitals, and bond orders are Wiberg–Mayer indices in similar orbitals.", "spin_orbit_coupling": "Only degenerate radicals' first-order lowering is counted, from their PBE0 orbitals, or for a free atom from the DFT code's built-in PBE atom."}, "check_against_measurements": "This reaction counts as unchecked, as the check had too few cases like it. On 30 measured exchange enthalpies (nearly all the mean, per ligand, of replacing all of a centre's halides, methyls or hydrides with HF or water), ωB97M-V is off by a mean of 5 kJ/mol (11%), and passes the marks that were set beforehand.", "check_of_the_search": "Of 139 random reactions that were searched again, with 2.5 times the effort and other random starts, 0 of 263 species and 2 of 32 saddles came out over 4 kJ/mol lower. The largest fall in a barrier was 41 kJ/mol (13%). The reaction enthalpies moved by a mean of 0.1 kJ/mol (0.04%). That leaves out 1 whose repeat hadn't ended.", "doubts": ["Some of these results are doubtful; see the notes after them."], "products_less_reactants": {"enthalpy_at_298_K_kJ_per_mol": {"ωB97M-V": 197.9, "PBE0-D3(BJ)": 204.7, "r²SCAN-D4": 255.5, "ωB97M(2)": 407.8, "CCSD(T)": 284.6}, "agreement": "The 5 values agree on its sign. They span 210 kJ/mol, or 106% of ωB97M-V's.", "its_parts_kJ_per_mol": {"ωB97M-V electronic energy": 196.9, "spin–orbit shift": 0.0, "PBE0-D3(BJ) zero-point energy": 3.1, "heating to 298 K": -2.1}, "PBE0-D3(BJ)_entropy_at_298_K_J_per_mol_K": 90, "ωB97M-V_Gibbs_energy_at_1_bar_kJ_per_mol": {"298 K": 171, "500 K": 152, "700 K": 134}, "D3(BJ)_dispersion's_part_of_PBE0's_value_kJ_per_mol": 10.8}, "barrier": {"path": "One step, in the reactant's spin, in which one molecule of the co-reactant binds to the centre, and passes a hydrogen to the leaving ligand's donor atom. No other mechanism was searched, and one may be faster. Oxidative addition followed by reductive elimination, a common path on a centre with d electrons to spare, wasn't searched. No saddle in the product's spin was searched, nor the crossing to it, so the real rate may be higher or lower by powers of ten.", "no_result": "The learned potential OrbMol-v2 found a saddle point, but neither PBE0-D3(BJ) nor ωB97M-V gave one from it that joins these reactants and products. That doesn't show that there is none."}, "species": [{"species": "CoCp(CO)2", "name": "dicarbonyl(cyclopentadienyl)cobalt", "formula": "C7H5CoO2", "spin": "singlet", "spins_tried": ["singlet", "triplet"], "starts_relaxed": {"by the learned potential": 50, "by DFT, until clearly higher": 2}, "in_PBE0-D3(BJ)": {"bonds_to_the_centre": [{"ligand": "Cp", "count": 1, "binds": "by 5 of its 5 possible donor atoms", "distances_Å": {"Co–C": [2.056, 2.057, 2.091, 2.091, 2.095]}, "sum_of_those_bonds'_orders": 1.05, "ligand's_intrinsic_charge_e": -0.39}, {"ligand": "CO", "count": 2, "distances_Å": {"Co–C": 1.723}, "bond_order": 0.96, "relaxed_force_constant_N_per_m": 355, "ligand's_intrinsic_charge_e": -0.13}], "angles_degrees": {"C–Co–C": [92], "C–Co–Cp": [134]}, "centre's_charge_e": {"intrinsic": 0.65, "Bader": 0.6}, "dipole_moment_D": 2.56, "highest_filled_level_eV": -6.1, "orbital_gap_eV": 5.17, "zero_point_energy_kJ_per_mol": 269.0, "entropy_at_298_K_J_per_mol_K": 398, "strongest_harmonic_infrared_bands_[cm⁻¹,km/mol]": [[593, 52], [654, 51], [834, 55], [2087, 944], [2136, 938]], "atoms_Å": "Co 0.000 0.000 0.000; C -1.150 1.119 -1.347; C -1.417 1.490 -0.008; C -1.942 0.355 0.690; C -1.950 -0.727 -0.202; C -1.431 -0.263 -1.454; H -0.755 1.755 -2.122; H -1.272 2.471 0.416; H -2.244 0.336 1.725; H -2.260 -1.736 0.017; H -1.298 -0.868 -2.337; C 1.100 -1.248 -0.450; O 1.823 -2.078 -0.754; C 1.120 0.678 1.120; O 1.857 1.135 1.864"}}, {"species": "H2", "name": "hydrogen", "formula": "H2", "smiles": "[H][H]", "spin": "singlet"}, {"species": "CoH(CO)2", "name": "dicarbonylhydridocobalt", "formula": "C2HCoO2", "spin": "triplet", "⟨S²⟩_in_ωB97M-V": 2.036, "spins_tried": ["singlet", "triplet"], "electronic_energies_of_other_low_spins_over_this_one_kJ_per_mol": {"broken-symmetry singlet (a mixture of spins, with ⟨S²⟩ = 0.82 in ωB97M-V)": {"ωB97M-V": 41.6, "PBE0-D3(BJ)": 39.3, "r²SCAN-D4": 26.5, "ωB97M(2)": -18.8}}, "starts_relaxed": {"by the learned potential": 34, "by DFT, until clearly higher": 13}, "in_PBE0-D3(BJ)": {"bonds_to_the_centre": [{"ligand": "H", "count": 1, "distances_Å": {"Co–H": 1.57}, "bond_order": 0.56, "relaxed_force_constant_N_per_m": 182, "ligand's_intrinsic_charge_e": -0.47}, {"ligand": "CO", "count": 2, "distances_Å": {"Co–C": 1.86}, "bond_order": 0.64, "relaxed_force_constant_N_per_m": 172, "ligand's_intrinsic_charge_e": -0.15}], "angles_degrees": {"C–Co–C": [103], "C–Co–H": [104, 152]}, "centre's_charge_e": {"intrinsic": 0.76, "Bader": 0.73}, "centre's_intrinsic_spin_population": 2.03, "dipole_moment_D": 1.96, "highest_filled_level_eV": -6.75, "orbital_gap_eV": 4.18, "zero_point_energy_kJ_per_mol": 54.7, "entropy_at_298_K_J_per_mol_K": 345, "strongest_harmonic_infrared_bands_[cm⁻¹,km/mol]": [[199, 57], [517, 54], [1792, 235], [2129, 1166], [2186, 330]], "atoms_Å": "Co 0.000 0.000 0.000; H 0.634 -0.413 -1.375; C -0.037 1.858 -0.051; O 0.002 2.978 -0.217; C -0.734 -0.399 1.651; O -1.182 -0.659 2.659"}}, {"species": "CpH", "name": "cyclopentadiene", "formula": "C5H6", "smiles": "C1=CCC=C1", "spin": "singlet"}], "notes_on_the_results": {"doubts": ["ωB97M-V's reaction energy is 87 kJ/mol below CCSD(T)'s 284 (both electronic), so the main value is unsure.", "The reaction energy by ωB97M(2) lies 152 kJ/mol outside the range of ωB97M-V, PBE0-D3(BJ) and r²SCAN-D4. Either side may be wrong, as where one determinant describes a species badly.", "The methods disagree on the spin of CoH(CO)2: the broken-symmetry singlet (a mixture of spins, with ⟨S²⟩ = 0.82 in ωB97M-V) is lower in ωB97M(2). Every value is for the triplet.", "CCSD(T) is unsure for CoCp(CO)2, whose T1 diagnostic is 0.043.", "CCSD(T) is unsure for CoH(CO)2, whose T1 diagnostic is 0.043."]}, "run_times": ["search over shapes, conformers and spins, with the learned potential OrbMol-v2, 4 runs (2 to 15 atoms): 10 to 89 s each on 4 vCPUs (AMD EPYC, Intel Xeon).", "PBE0-D3(BJ) relaxations and vibrations, in the DFT code (15 atoms): 288 s on 8 vCPUs (AMD EPYC).", "single points in four functionals, with PBE0's charges and bond orders, in the DFT code (15 atoms): 300 s on 8 vCPUs (AMD EPYC).", "PBE0-D3(BJ) relaxations and vibrations, in the DFT code, 3 runs (2 to 11 atoms): 3 to 1,293 s each on 4 vCPUs (AMD EPYC).", "single points in four functionals, with PBE0's charges and bond orders, in the DFT code, 4 runs (2 to 11 atoms): 10 to 114 s each on 4 vCPUs (AMD EPYC).", "CCSD(T) in a triple-zeta basis, and MP2 in a quadruple-zeta one, in the DFT code (15 atoms): 479 s on 16 vCPUs (AMD EPYC).", "CCSD(T) in a triple-zeta basis, and MP2 in a quadruple-zeta one, in the DFT code (2 atoms): 3 s on 4 vCPUs (AMD EPYC).", "CCSD(T) in a triple-zeta basis, and MP2 in a quadruple-zeta one, in the DFT code, 2 runs (6 to 11 atoms): 24 to 390 s each on 8 vCPUs (AMD EPYC).", "search for the saddle point, with the learned potential OrbMol-v2 (17 atoms): 344 s on 4 vCPUs (AMD EPYC).", "PBE0-D3(BJ) saddle search and vibrations, in the DFT code (17 atoms): 512 s on 8 vCPUs (AMD EPYC).", "ωB97M-V saddle search, relaxations and vibrations, in the DFT code (17 atoms): 618 s on 16 vCPUs (AMD EPYC)."]}